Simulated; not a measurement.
{"formula": "Zr6IrN4", "space_group": "Cmcm", "property": "orbital make-up of the electronic states", "method": {"name": "r²SCAN, with Löwdin's projections of the states", "program": "our DFT code", "known_error": "In our tests on 61 crystals, our DFT code and VASP agreed within 0.05 eV on a centre and 1 point on a share nine times in ten, but another choice of orbitals often changes a share by 10 to 60% of itself, and typically moves a centre by 0.1 eV, or by 0.3 for an early metal's d and 0.7 for a metal's p."}, "notes": ["Our DFT code projects the states on free atoms' orbitals, made orthogonal by Löwdin's method, and our own script averages over energy, so counts and shares are approximate.", "A shell's centre is the mean energy of the middle 80% of its filled states, over all its element's atoms, and its marks are the means around their 10% and 90% points. Its count includes its share of the bonds, so a formally empty shell has one too.", "What a shell has below the lowest energy that is counted, as in the 2s bands of N, O and F, is left out, so its count can be short.", "Energies are from the Fermi level, and states are counted down to −12 eV. A shell may have gaps between its marks, so its centre is a mean and needn't be a level. Weight in a distant band can pull a mark far out, and the centre too.", "Densities of states are of both spins, and are converged to about 5%, except beside narrow peaks and in dips. Those at the Fermi level are averaged over about 0.1 eV, so beside a steep edge they take in its tail.", "The rest of the states lies in shells that aren't named, such as most elements' outer s, or in no orbital, as between the atoms. Most metals' empty p shells aren't projected on, so their neighbours' counts and shares take in part of that weight.", "These states are calculated without spin–orbit coupling, which would split Ir 5d."], "values": {"filled_shells": {"Zr 4d": {"electrons_per_atom": 2.7, "centre_eV": -3.32, "lower_mark_eV": -6.0, "upper_mark_eV": -0.5}, "Ir 5d": {"electrons_per_atom": 7.9, "centre_eV": -3.36, "lower_mark_eV": -4.4, "upper_mark_eV": -1.9}, "N 2p": {"electrons_per_atom": 4.1, "centre_eV": -5.13, "lower_mark_eV": -6.4, "upper_mark_eV": -3.6}}, "states_at_the_fermi_level_per_eV_per_atom": 0.37, "mean_states_per_eV_per_atom_in_ranges_from_the_fermi_level": {"−1.5 to 0 eV": 0.42, "−0.3 to 0 eV": 0.38, "0 to 0.3 eV": 0.38, "0 to 1.5 eV": 0.46}, "shares_at_the_fermi_level_percent": {"Zr 4d": 71, "Ir 5d": 11, "N 2p": 9, "the rest": 9}, "states_at_the_fermi_level_per_eV_per_atom_of_its_element": {"Zr 4d": 0.48, "Ir 5d": 0.46, "N 2p": 0.093}}, "structure": {"cell": {"a": 3.296, "b": 11.065, "c": 17.258}, "sites": [["Zr", "4a", 0, 0, 0], ["Zr", "4c", 0, 0.1526, 0.25], ["Zr", "8f", 0, 0.2752, 0.5795], ["Zr", "8f", 0, 0.4596, 0.1514], ["Ir", "4c", 0, 0.8381, 0.25], ["N", "8f", 0, 0.0953, 0.1197], ["N", "8f", 0, 0.3625, 0.0389]], "relaxed_in": "r²SCAN", "starting_structure": "a calculated one from the Alexandria database"}, "ground_state": {"method": "r²SCAN", "program": "our DFT code", "energy_above_hull_meV_per_atom": 18, "magnetic_order": "none"}, "notes_on_the_results": {"notes": ["Within 1.5 eV of the Fermi level the density of states, per eV and atom and averaged over about 0.1 eV, is highest (0.64) at +1.35 eV. Within 1.5 eV of the Fermi level it is lowest (0.29) at −0.75 eV."]}, "run_times": {"this_property": ["Our DFT code, r²SCAN single point with density of states (22 atoms, 363 k-points, 1,764-point k-mesh for the density of states): 3.2 min on 16 vCPUs (Intel Xeon)."]}}